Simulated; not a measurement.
{"formula": "Cu12Sb4S13", "space_group": "I-43m", "property": "the elastic constants, and the bulk, shear and Young's moduli, in a hybrid", "method": {"name": "small strains in a hybrid, starting from the crystal as relaxed in r²SCANh", "program": "dft", "run_in": "r²SCANh", "in_general": "The crystal is strained slightly along each independent direction, in the hybrid that relaxed it and its own magnetic order. Each cell's atoms are relaxed on a coarse k-mesh, and r²SCAN's change of stress on a fine one corrects for that, except in a magnetic or correlated insulator, or where a strain nearly closes r²SCAN's gap. The moduli are Hill's means at 0 K. The DFT code relaxes the crystal and each strained cell's atoms, and gives the stresses. Our own scripts combine them and fit the constants."}, "values": {"bulk_modulus_in_GPa": null, "shear_modulus_in_GPa": null, "Young's_modulus_in_GPa": null}, "structure": {"cell": {"a": 10.324}, "sites": [["Cu", "12d", 0.25, 0.5, 0], ["Cu", "12e", 0.2212, 0, 0], ["Sb", "8c", 0.2306, 0.2306, 0.2306], ["S", "2a", 0, 0, 0], ["S", "24g", 0.1163, 0.1163, 0.6355]], "relaxed_in": "r²SCANh", "starting_structure": "a measured one from the Crystallography Open Database"}, "notes_on_the_results": {"notes": ["There are no elastic constants in r²SCANh. The strained cells are first relaxed in r²SCAN, from the hybrid's structure. There a strain of about 2% moves atoms by up to 0.44 Å, too far for the stresses to be taken as linear in it. So in that functional, and at that lattice, the crystal is very soft along that motion, or unstable."]}, "run_times": {"this_calculation": ["r²SCAN relaxation in a fixed cell for the elastic constants, 3 runs (29 atoms, 7×7×7 k-mesh, spin-polarised): from 4.2 min (6 steps) to 29 min (10 steps) on 16 vCPUs (AMD EPYC), summing to 60 min."]}}